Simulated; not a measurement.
{"formula": "Zr3Ni4", "space_group": "R-3", "property": "optical response and colour of a metal", "method": {"name": "r²SCAN", "program": "dft", "known_error": "In our tests on 21 metals, its reflectance near 633 nm missed the measured one by 4 percentage points in the median, but by 19 to 28 in copper, TiN and AuAl₂, and in an earlier test by 38 in VN."}, "notes": ["The spectrum is that of independent particles, without local fields or spin–orbit coupling. The free electrons' damping isn't calculated, but taken as 0.1 eV. The transitions between bands are smeared by 0.1 eV, and their lifetimes, which would smooth peaks and dips, are left out.", "A reflectance is a flat surface's at normal incidence, and the colour is that of its mirror reflection in daylight. They and ε are means over polarisations. The film is free-standing and has that mean ε, and the sunlight is AM1.5G. The sphere is far smaller than the wavelength, and a value for a range is a mean over photon energy.", "The lowest plasmon is taken as the first energy at which ε₁ rises through zero with an ε₂ under 2, or under 5 if that zero is sharp. The strongest peak of energy loss can lie far higher. Over 8 eV ε₁ often grazes zero, so the plasmon can be many eV wide, and another zero could have counted. Its energy hasn't been tested against measurement."], "structure": {"cell": {"a": 11.974, "c": 5.214}, "sites": [["Zr", "18f", 0.0407, 0.214, 0.2281], ["Ni", "3a", 0, 0, 0], ["Ni", "3b", 0, 0, 0.5], ["Ni", "18f", 0.0555, 0.2741, 0.7141]], "relaxed_in": "r²SCAN", "starting_structure": "a calculated one from the Alexandria database"}, "values": {"unscreened_plasma_energy_of_free_electrons_eV": 2.63, "least_unscreened_plasma_energy_over_polarisations_eV": 2.34, "polarisation_of_plasmon_and_onset": "along c", "lowest_plasmon_eV": 15.64, "interband_onset_eV": null, "reflectance_percent": {"450 nm": 52, "550 nm": 53, "633 nm": 52, "650 nm": 53}, "permittivity_at_633_nm": {"ε1": 2.6, "ε2": 21}, "interband_ε2": {"0.5 eV": 85, "0.75 eV": 59, "1 eV": 39, "1.25 eV": 31, "1.5 eV": 27, "2 eV": 21, "3 eV": 16, "5 eV": 9.0}, "colour_CIELAB": {"L*": 78, "a*": -2, "b*": 0, "C*": 2}, "sunlight_absorbed_by_an_opaque_piece_percent": 42, "daylight_through_a_10_nm_film_percent": 20, "width_of_hyperbolic_range_eV": 0.0, "absorption_of_a_small_sphere_in_water_um2_per_um3": {"400 to 700 nm": 13, "700 to 1350 nm": 4.9}, "mean_interband_ε2_from_800_to_2500_nm": 45}, "ground_state": {"method": "r²SCAN", "program": "dft", "energy_above_hull_meV_per_atom": 32, "magnetic_order": "none"}, "notes_on_the_results": {"notes": ["The free electrons' plasma energy is 2.63 eV (2.3 across c and 3.1 along c). The plasmon is given for light polarised along c, where the crystal conducts best. That polarisation's ε₁ first rises through zero at 1.59 eV, but with an ε₂ of 25 that is too damped to count as a plasmon. The lowest zero that is sharp, or has little loss, is the plasmon at 15.64 eV.", "For light polarised along c, the ε₂ of the transitions between bands is already over 1 at 0.3 eV, the lowest energy that is looked at, so no onset is given. A clear window, in which it stays under 1 just above the plasmon, is looked for only where the plasmon lies under 5 eV.", "The absorption of a small sphere of it in water has no strong, clear peak between 0.5 and 5 eV, but rises to 60 μm² per μm³ by 5 eV. The sphere's plasmon needs ε₁ near −3.5 and a small ε₂.", "From 1.24 eV to 1.58 eV, ε₁ is negative for one polarisation and positive for another, and that is the widest of several such stretches. But to count as hyperbolic it has to be larger in size than ε₂ in both, and no such range is 0.05 eV wide. Within that stretch it comes nearest at 1.43 eV, where ε is 2.9 + 28i across c and −2.8 + 27i along c."]}, "run_times": {"this_property": ["r²SCAN single point with independent-particle optics (14 atoms, 320 k-points, 245 bands, k·p interpolation between the k-points): 2.5 min on 16 vCPUs (Intel Xeon)."]}}